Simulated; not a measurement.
{"formula": "C11H8Cl2N2OS", "space_group": "P-1", "property": "effective masses", "method": {"name": "r²SCAN+rVV10 without spin–orbit coupling or phonons, as the bare bands' conductivity masses, averaged over each edge's carriers at 300 K", "program": "The DFT code and BoltzTraP2 26.3.1"}, "notes": ["A carrier's mass is the harmonic mean over directions.", "The distance to the next band is the least at one k-point, among the states within 0.1 eV of the edge.", "A density-of-states mass gives the effective density of states at 300 K, and can lie under the conductivity mass where a band isn't parabolic.", "Values are capped at 50 mₑ. A heavier mass is only rough, and the interpolation's noise can make it far too light.", "Coordinates of k are in the reciprocal axes of the conventional cell.", "The remaining notes are on the crystal's structure and ground state.", "In a crystal of molecules, the gap in r²SCAN+rVV10 was typically 35 to 45% narrower than by G₀W₀ in our tests."], "caution": "Some of these results are doubtful; see the notes after them.", "values": {"electron_mass_mₑ": 7.4, "electron_masses_by_direction_mₑ": {"at 10° from [1−10]": 3.8, "at 5° from c": 11, "at 13° from [110]": 19}, "electron_density_of_states_mass_mₑ": 5.9, "effective_density_of_conduction_states_at_300_K_per_cm3": 3.6e+20, "conduction_bottom_at": "zone-boundary point k = (0, 0, 0.5)", "distance_to_the_next_conduction_band_eV": 0.08, "hole_mass_mₑ": 27, "hole_masses_by_direction_mₑ": {"at 4° from [1−10]": 17, "at 5° from c": 25, "at 25° from [110]": "over 50"}, "hole_density_of_states_mass_mₑ": 14, "effective_density_of_valence_states_at_300_K_per_cm3": 1.4e+21, "valence_top_at": "near k = (0.35, 0.12, 0.01)", "distance_to_the_next_valence_band_eV": 0.08}, "structure": {"cell": {"a": 6.977, "b": 8.399, "c": 10.275, "alpha": 95.83, "beta": 106.83, "gamma": 96.28}, "sites": [["C", "2i", 0.0024, 0.4068, 0.2191], ["C", "2i", 0.1285, 0.4784, 0.3624], ["C", "2i", 0.137, 0.3769, 0.1293], ["C", "2i", 0.1784, 0.6454, 0.4037], ["C", "2i", 0.209, 0.3814, 0.4619], ["C", "2i", 0.2291, 0.1735, 0.9856], ["C", "2i", 0.2995, 0.7129, 0.5346], ["C", "2i", 0.3256, 0.0093, 0.8437], ["C", "2i", 0.3292, 0.4449, 0.594], ["C", "2i", 0.3746, 0.6114, 0.6295], ["C", "2i", 0.4643, 0.1409, 0.8557], ["H", "2i", 0.0055, 0.1337, 0.0774], ["H", "2i", 0.0907, 0.7052, 0.7793], ["H", "2i", 0.0975, 0.5091, 0.827], ["H", "2i", 0.3137, 0.8949, 0.7813], ["H", "2i", 0.3339, 0.8432, 0.5597], ["H", "2i", 0.3882, 0.3649, 0.6672], ["H", "2i", 0.4159, 0.8445, 0.191], ["H", "2i", 0.47, 0.6613, 0.7321], ["O", "2i", 0.2599, 0.4848, 0.1154], ["N", "2i", 0.1157, 0.2219, 0.0675], ["N", "2i", 0.1919, 0.0268, 0.9173], ["S", "2i", 0.4281, 0.2979, 0.963], ["Cl", "2i", 0.0836, 0.7776, 0.2903], ["Cl", "2i", 0.1614, 0.1722, 0.4196]], "relaxed_in": "r²SCAN+rVV10", "starting_structure": "a measured one from the Crystallography Open Database"}, "ground_state": {"method": "r²SCAN+rVV10", "program": "dft", "energy_above_hull_meV_per_atom": 301, "magnetic_order": "none"}, "notes_on_the_results": {"notes": ["Holes, whose edge lies at a point near k = (0.35, 0.12, 0.01): 17.4 mₑ at 4° from [1−10], 25.3 at 5° from c and 66 at 25° from [110], with a harmonic mean of 26.8. Their density-of-states mass, with all bands and valleys, is 14.4 mₑ. At the edge's own wavevector, the next band lies 0.24 eV lower. Among the states within 0.1 eV of the edge, that vertical distance falls to about 0.08 eV.", "HSE06 puts the valence top at zone-boundary point k = (0.5, 0, 0), so the holes' masses may differ from these."], "on_the_method": {"known_error": "We have no test on crystals of molecules or on bands as narrow as its electrons' and holes', whose masses depend strongly on the functional, and whose real carriers often hop as small polarons."}}, "run_times": {"this_property": ["r²SCAN+rVV10 single point with band energies, 5 runs (50 atoms, 24 k-points): from 11 s (bands at 52 k-points) to 43 s (bands at 320 k-points) on 16 vCPUs, summing to 2.0 min.", "BoltzTraP2, band interpolation and Boltzmann transport (50 atoms, 6 bands, 313 irreducible k-points): 3 s on 4 vCPUs (Intel Xeon).", "Together these used 33 vCPU-minutes."]}}